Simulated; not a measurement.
{"formula": "BiSnS2Cl", "space_group": "C2/m", "property": "orbital make-up of the electronic states", "method": {"name": "r²SCAN+rVV10, with Löwdin's projections of the states", "program": "our DFT code", "known_error": "In our tests on 61 crystals, our DFT code and VASP agreed within 0.05 eV on a centre and 1 point on a share nine times in ten, but another choice of orbitals often changes a share by 10 to 60% of itself, and typically moves a centre by 0.1 eV, or by 0.3 for an early metal's d and 0.7 for a metal's p."}, "notes": ["Our DFT code projects the states on free atoms' orbitals, made orthogonal by Löwdin's method, and our own script averages over energy, so counts and shares are approximate.", "A shell's centre is the mean energy of the middle 80% of its filled states, over all its element's atoms, and its marks are the means around their 10% and 90% points. Its count includes its share of the bonds, so a formally empty shell has one too.", "Energies are from the valence-band top, and states are counted down to −17 eV. A shell may have gaps between its marks, so its centre is a mean and needn't be a level. Weight in a distant band can pull a mark far out, and the centre too.", "The shares of the highest filled and the lowest empty state are means over any states that are degenerate with them. Those within 0.3 eV can differ, since a flatter band nearby can outweigh that state.", "The rest of the states lies in shells that aren't named, such as most elements' outer s, or in no orbital, as between the atoms.", "These states are calculated without spin–orbit coupling, which would split Bi 6p and Sn 5p, and could mix or swap the make-up of the band edges.", "The remaining notes are on the crystal's structure and ground state.", "The ground state's two gaps alone don't show whether spin–orbit coupling has inverted the bands.", "Without spin–orbit coupling, the gap in r²SCAN+rVV10 of a compound of Pb, Bi or Po can be far wider than the real one, as it is in PbTe and Bi₂Te₃.", "With spin–orbit coupling a gap in r²SCAN+rVV10 is usually too narrow, unless the bands are inverted, so it needn't be nearer the real one than the gap without."], "structure": {"cell": {"a": 13.315, "b": 4.006, "c": 9.966, "beta": 92.55}, "sites": [["Bi", "4i", 0.2712, 0, 0.3085], ["Sn", "2a", 0, 0, 0], ["Sn", "2c", 0, 0, 0.5], ["S", "4i", 0.1009, 0, 0.7541], ["S", "4i", 0.3539, 0, 0.5559], ["Cl", "4i", 0.3616, 0, 0.9092]], "relaxed_in": "r²SCAN+rVV10", "starting_structure": "a calculated one, made by putting other elements into a structure from the Materials Project or the Crystallography Open Database and relaxing it with the learned potential PET-OMat"}, "values": {"filled_shells": {"Bi 6s": {"electrons_per_atom": 1.9, "centre_eV": -11.06, "lower_mark_eV": -14.6, "upper_mark_eV": -4.9}, "Bi 6p": {"electrons_per_atom": 2.2, "centre_eV": null, "lower_mark_eV": null, "upper_mark_eV": -2.4}, "Sn 5s": {"electrons_per_atom": 1.9, "centre_eV": -5.59, "lower_mark_eV": -9.1, "upper_mark_eV": -0.7}, "Sn 5p": {"electrons_per_atom": 1.5, "centre_eV": null, "lower_mark_eV": null, "upper_mark_eV": -2.7}, "S 3p": {"electrons_per_atom": 4.6, "centre_eV": -3.39, "lower_mark_eV": -6.3, "upper_mark_eV": -1.4}, "Cl 3p": {"electrons_per_atom": 5.5, "centre_eV": -3.71, "lower_mark_eV": -5.4, "upper_mark_eV": -2.3}}, "shares_within_0.3_eV_of_the_valence_band_top_percent": {"S 3p": 57, "Sn 5s": 29, "Cl 3p": 5, "Bi 6p": 4, "Sn 5p": 2, "the rest": 3}, "shares_within_0.3_eV_of_the_conduction_band_bottom_percent": {"Bi 6p": 49, "Sn 5p": 21, "S 3p": 10, "Cl 3p": 2, "Bi 6s": 1, "Sn 5s": 1, "the rest": 16}, "shares_of_the_highest_filled_state_percent": {"S 3p": 58, "Sn 5s": 32, "Cl 3p": 6, "Bi 6p": 1, "Sn 5p": 1, "the rest": 2}, "shares_of_the_lowest_empty_state_percent": {"Bi 6p": 56, "Sn 5p": 13, "S 3p": 8, "Bi 6s": 1, "the rest": 21}}, "ground_state": {"method": "r²SCAN+rVV10", "program": "our DFT code", "energy_above_hull_meV_per_atom": 58, "magnetic_order": "none"}, "notes_on_the_results": {"notes": ["Part of Bi 6p lies far down, among the s bands, which pull its lower mark down to −12.7 eV, and can pull its centre too, which comes out at −5.03 eV, so neither is given as a value.", "Part of Sn 5p lies far down, among the s bands, which pull its lower mark down to −14.5 eV, and can pull its centre too, which comes out at −5.56 eV, so neither is given as a value."]}, "run_times": {"this_property": ["Our DFT code, r²SCAN+rVV10 single point with density of states (10 atoms, 192 k-points, 1,350-point k-mesh for the density of states): 49 s on 16 vCPUs (Intel Xeon)."]}}